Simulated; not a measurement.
{"formula": "ZnAs2O4", "space_group": "P2_1/c", "property": "point defect", "of": {"defect": "Zn on As's site", "site": ["As", "4e", 0.0094, 0.7267, 0.0906]}, "method": {"name": "HSE06 supercell at one k-point, with the atoms held where r²SCAN+rVV10 left them after a search in PBEsol, and corrected for its size", "program": "VASP 6.6.1, with our DFT code for the band gap and the permittivities, and pydefect 0.10.1 for the correction", "known_error": "This sort of defect wasn't checked systematically, but donors' levels deeper than 0.1 eV were 0.3 eV from measured ones on average, and anion vacancies' 0.5 eV; it binds localised holes less deeply than our study in r²SCAN, by up to 2 eV in the widest gaps."}, "notes": ["Charges from +3 to −1 were calculated, in a supercell of 112 atoms whose images lie 10.0 Å apart. There, at one mean-value k-point, away from Γ, VASP relaxed 14 defect structures with PBEsol, and then, with r²SCAN+rVV10, the best at each charge that the defect held. A relaxation stops, often at its first step in the second functional, once it is predicted to gain under 4 meV more in the first or 8 meV in the second, and that gain is counted. One that runs out of steps may have up to 50 meV left. The size correction (after Kumagai and Oba) uses a static permittivity of 6.7 to 9.8 by axis. Of two sites it is on the one that is lowest at a charge of −1, by 0.27 eV in PBEsol. Its other charges were started only there, and on another site its levels may differ.", "Only the nearest neighbours are listed, so longer bonds may be left out.", "The remaining notes are on the crystal's structure and ground state.", "The gap in r²SCAN+rVV10 is typically 20 to 30% too narrow, by our tests."], "caution": "Some of these results are doubtful; see the notes after them.", "values": {"host_band_gap_eV": 4.84, "stable_charges": [0, -1], "further_charges_may_be_stable": true, "transition_levels": [{"charges": "0/-1", "above_valence_band_eV": 0.96, "below_conduction_band_eV": 3.88}]}, "structure": {"cell": {"a": 4.531, "b": 4.989, "c": 17.469, "beta": 91.07}, "sites": [["Zn", "4e", 0.2452, 0.0122, 0.2487], ["As", "4e", 0.0094, 0.7267, 0.0906], ["As", "4e", 0.4926, 0.7175, 0.9068], ["O", "4e", 0.0093, 0.2346, 0.8091], ["O", "4e", 0.1097, 0.6204, 0.9117], ["O", "4e", 0.3915, 0.6295, 0.0836], ["O", "4e", 0.496, 0.2372, 0.6936]], "relaxed_in": "r²SCAN+rVV10", "starting_structure": "a measured one from the Crystallography Open Database"}, "ground_state": {"method": "r²SCAN+rVV10", "program": "our DFT code", "energy_above_hull_meV_per_atom": 0, "magnetic_order": "none"}, "notes_on_the_results": {"notes": ["VASP then ran HSE06 on three of the defect's structures and on the perfect cell, with the atoms held. Those are the states that were stable in r²SCAN or might become so, and the hybrid hasn't tested any other charge. The valence-band top is the perfect cell's highest level, moved by r²SCAN's step from its k-point to the true top, and the gap of 4.8 eV is HSE06's by our DFT code.", "As the Fermi level rises through the gap, the defect's charge goes from 0 to −1. (0/−1) lies 0.96 eV above the valence-band top and 3.88 eV below the conduction-band bottom. No positive state was found to be stable in the gap (but no starting structure put a second hole into the first one's distortion).", "Counting from the valence-band top, the study from r²SCAN+rVV10's energies, in the same gap, has (0/−1) at 1.42 eV. That study's energy at a charge of 0 isn't plain r²SCAN's, whose self-interaction tends to spread a carrier. The trapped hole's energy is taken from its orbital, as calculated in the same structure without that carrier.", "At a charge of −1, it has 3 O at 1.83 to 1.90 Å, where As had 3 O at 1.77 to 1.81 Å, and lies 0.6 Å off the site. At a charge of 0, with one unpaired electron and 78% of the atoms' spin on one As and three O, it has 3 O at 1.80 to 1.97 Å, where As had 3 O at 1.77 to 1.81 Å, and lies 0.8 Å off the site.", "With self-interaction taken out, the study in r²SCAN traps a hole 1.42 eV from the valence-band top, at a charge of 0. Methods can differ by half an eV or more on such a carrier, even on one structure.", "HSE06 often makes so wide a gap too narrow, by a few tenths of an eV or, in the widest, by over 2 eV, so levels may lie further from one edge or both than is given, and one just inside the true gap may be missed.", "The remaining notes are on the crystal's structure and ground state.", "An estimate puts this formula's other structure higher. It rests on a stored DFT result in our DFT code's r²SCAN+D4, shifted by a fit to the scale of our DFT code's r²SCAN+rVV10. Only the shift depends on a structure that a learned potential relaxed."]}, "run_times": {"this_property": ["Our DFT code, r²SCAN single point, 2 runs (28 atoms): 12 s (24 k-points) and 58 s (96 k-points) on 4 vCPUs (Intel Xeon).", "Our DFT code, r²SCAN single point with band energies, 4 runs (28 atoms): from 17 s (50 k-points, bands at 4 k-points) to 98 s (24 k-points, bands at 32 k-points) on 4 vCPUs, summing to 4.3 min.", "Our DFT code, HSE06 single point with band energies (28 atoms, 18 k-points, bands at 2 k-points): 3.2 min on 16 vCPUs (Intel Xeon Platinum 8124M).", "Our DFT code, r²SCAN DFPT Γ-point phonons, permittivity and Born charges with their ground state (28 atoms, 24 k-points, further k-points of its own for the field's response): 3.6 min on 4 vCPUs (AMD EPYC).", "pydefect, finite-size charge corrections, 23 runs: 2 to 6 s each on 4 vCPUs (AMD EPYC), summing to 83 s.", "Its runs, timed or not, include those on the perfect crystal, and the semilocal search for the defect's structures."]}}